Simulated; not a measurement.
{"formula": "C15H15N3O2S", "space_group": "P-1", "property": "relaxed structure and formation energy", "method": {"name": "r²SCAN+rVV10", "program": "dft", "known_error": "On molecular and organic crystals with hydrogen in our tests, none with a Hubbard U, it put 14 formation energies 0.1 eV per atom below their measured enthalpies, and made volumes 5% too small, on average. Its competing phases and elements may have used any of our builds. Put on one zero, their energies agreed within 0.13 meV per atom in nine of ten, but about one magnetic run in fifty ended in another state."}, "notes": ["DFT took every step of the relaxation. No distortion of lower symmetry was looked for, except any that an order of spins or orbitals brings, so the crystal may be unstable against one.", "The hull is built from a list of measured and predicted phases of these elements, in the same method. Most of those were relaxed by a learned potential and then loosely by DFT, which in a few left the potential's cell as it was.", "The formation energy leaves out zero-point energy, which matters with so much hydrogen, and in our tests those of compounds rich in N–H bonds lay 0.06 to 0.19 eV per atom below their measured enthalpies.", "The cohesive energy is relative to free atoms, and not to free molecules.", "An organic compound can lie far above the hull and still keep, since its bonds change only over high barriers.", "The groups are judged by their atoms' distances, and leave out bonds to metals.", "A label such as C1 counts that element's sites, in the structure's order.", "The formation energy is relative to graphite, H₂ molecules, O₂ molecules, N₂ molecules and orthorhombic S₈.", "Our list of phases has no other structure of this formula, so none was compared.", "In a crystal of molecules, the gap in r²SCAN+rVV10 was typically 35 to 45% narrower than by G₀W₀ in our tests."], "caution": "Some of these results are doubtful; see the notes after them.", "values": {"formation_energy_eV_per_atom": -0.101, "energy_above_hull_meV_per_atom": 234, "cohesive_energy_eV_per_atom": 4.93, "band_gap_eV": 2.57, "gap_is_direct": true, "least_direct_gap_eV": 2.57, "density_g_per_cm3": 1.46, "volume_Å3_per_atom": 9.52, "magnetic_order": "none", "covalent_groups_of_non_metals_per_formula_unit": {"C15H15N3O2S": 1}, "dimensions_of_bonding": 0, "is_polar": false, "nearest_neighbours_Å": {"H–O": 0.99, "H–N": 1.01, "C–H": 1.08, "C–N": 1.3, "C–O": 1.35, "C–C": 1.38, "C–S": 1.69}, "neighbours": {"C1, C3, C4, C6, C8, C9, C12 and C13": "1 H at 1.08 to 1.09 Å and 2 C at 1.38 to 1.40 Å (C–C–C 119 to 122°)", "C2": "2 C at 1.39 Å and 1 N at 1.42 Å", "C5": "2 N at 1.35 Å (116° apart) and 1 S at 1.69 Å", "C7 and C10": "1 O at 1.35 Å and 2 C at 1.38 to 1.42 Å", "C11": "3 C (1 at 1.40, 1 at 1.42 and 1 at 1.43 Å)", "C14": "1 H at 1.09 Å, 1 N at 1.30 Å and 1 C at 1.43 Å (N–C–C 122°)", "C15": "3 H (1 at 1.08 and 2 at 1.09 Å) and 1 O at 1.43 Å", "H1, H2, H3, H4, H5, H7, H9, H10, H11, H12, H13 and H14": "1 C at 1.08 to 1.09 Å", "H6": "1 N at 1.03 Å, facing 1 S at 2.34 Å (N–H···S 161°)", "H8": "1 N at 1.01 Å, facing 1 O at 3.04 Å (N–H···O 157°, beyond van der Waals contact), with 1 N to the side at 2.18 Å (N–H···N 106°)", "H15": "1 O at 0.99 Å, facing 1 N at 1.74 Å (O–H···N 148°)", "O1": "2 C at 1.35 and 1.43 Å (118° apart)", "O2": "1 H at 0.99 Å and 1 C at 1.35 Å", "N1": "1 H at 1.01 Å and 2 C at 1.35 and 1.42 Å (C–N–C 127°)", "N2": "1 H at 1.03 Å, 1 C at 1.35 Å and 1 N at 1.36 Å (C–N–N 122°)", "N3": "1 C at 1.30 Å and 1 N at 1.36 Å (C–N–N 116°)", "S": "1 C at 1.69 Å"}, "lowest_mixture_of_other_formulas": [{"formula": "C", "share_of_atoms": 0.417}, {"formula": "(NH4)2S", "space_group": "Fm-3m", "share_of_atoms": 0.306, "formation_energy_eV_per_atom": -0.377, "structure_is_from": "OQMD"}, {"formula": "NH3·H2O", "space_group": "Pbca", "share_of_atoms": 0.194, "formation_energy_eV_per_atom": -0.675}, {"formula": "H2O", "space_group": "R-3", "share_of_atoms": 0.083, "formation_energy_eV_per_atom": -1.067, "structure_is_from": "the Materials Project"}], "energy_above_that_mixture_meV_per_atom": 234}, "structure": {"cell": {"a": 4.762, "b": 10.806, "c": 13.865, "alpha": 75.31, "beta": 83.84, "gamma": 91.1}, "sites": [["C", "2i", 0.0484, 0.3479, 0.2833], ["C", "2i", 0.0181, 0.8333, 0.3502], ["C", "2i", 0.0751, 0.7051, 0.3606], ["C", "2i", 0.0332, 0.3162, 0.0915], ["C", "2i", 0.1122, 0.0798, 0.8212], ["C", "2i", 0.136, 0.5951, 0.878], ["C", "2i", 0.1294, 0.5802, 0.7808], ["C", "2i", 0.1273, 0.9012, 0.412], ["C", "2i", 0.2513, 0.6465, 0.4309], ["C", "2i", 0.2192, 0.2605, 0.2515], ["C", "2i", 0.2134, 0.2418, 0.1539], ["C", "2i", 0.3004, 0.8413, 0.4827], ["C", "2i", 0.3656, 0.7142, 0.4916], ["C", "2i", 0.3888, 0.1536, 0.117], ["C", "2i", 0.4433, 0.4095, 0.8096], ["H", "2i", 0.0544, 0.3615, 0.3578], ["H", "2i", 0.0249, 0.3016, 0.0172], ["H", "2i", 0.0194, 0.3482, 0.6851], ["H", "2i", 0.0801, 1.0009, 0.4035], ["H", "2i", 0.2973, 0.5468, 0.4386], ["H", "2i", 0.2342, 0.9676, 0.9507], ["H", "2i", 0.2722, 0.5398, 0.9285], ["H", "2i", 0.3068, 0.0479, 0.6952], ["H", "2i", 0.3012, 0.3514, 0.8725], ["H", "2i", 0.3919, 0.5405, 0.1637], ["H", "2i", 0.3787, 0.1498, 0.0393], ["H", "2i", 0.4603, 0.6524, 0.2339], ["H", "2i", 0.3863, 0.8932, 0.5311], ["H", "2i", 0.4995, 0.6685, 0.5474], ["H", "2i", 0.505, 0.1426, 0.2775], ["O", "2i", 0.287, 0.4976, 0.7429], ["O", "2i", 0.3931, 0.1955, 0.3145], ["N", "2i", 0.1588, 0.1018, 0.7205], ["N", "2i", 0.2723, 0.9911, 0.8736], ["N", "2i", 0.4423, 0.9179, 0.8279], ["S", "2i", 0.1255, 0.8458, 0.1167]], "relaxed_in": "r²SCAN+rVV10", "before_relaxation": {"source": "a measured one from the Crystallography Open Database", "space_group": "P-1", "cell": {"a": 4.739, "b": 11.324, "c": 14.078, "alpha": 78.39, "beta": 89.55, "gamma": 89.36}, "sites": [["C", "2i", 0.0167, 0.331, 0.274], ["C", "2i", 0.0259, 0.832, 0.3393], ["C", "2i", 0.0294, 0.7109, 0.3454], ["C", "2i", 0.0398, 0.3211, 0.0806], ["C", "2i", 0.0985, 0.0705, 0.8284], ["C", "2i", 0.1416, 0.5973, 0.8891], ["C", "2i", 0.1512, 0.5928, 0.7916], ["C", "2i", 0.1727, 0.8815, 0.4052], ["C", "2i", 0.1849, 0.6384, 0.4177], ["C", "2i", 0.1981, 0.2502, 0.2429], ["C", "2i", 0.2138, 0.2438, 0.1447], ["C", "2i", 0.3233, 0.8063, 0.4772], ["C", "2i", 0.329, 0.686, 0.483], ["C", "2i", 0.403, 0.1618, 0.1077], ["C", "2i", 0.4818, 0.4288, 0.8174], ["H", "2i", 0.0075, 0.334, 0.3395], ["H", "2i", 0.0459, 0.3177, 0.0152], ["H", "2i", 0.0715, 0.323, 0.6986], ["H", "2i", 0.1709, 0.9645, 0.4014], ["H", "2i", 0.19, 0.5555, 0.4214], ["H", "2i", 0.2494, 0.9698, 0.9432], ["H", "2i", 0.2551, 0.5463, 0.9334], ["H", "2i", 0.2673, 0.0485, 0.7118], ["H", "2i", 0.3588, 0.3789, 0.8627], ["H", "2i", 0.3893, 0.5307, 0.148], ["H", "2i", 0.4054, 0.1625, 0.0416], ["H", "2i", 0.4141, 0.6204, 0.219], ["H", "2i", 0.4221, 0.8392, 0.5224], ["H", "2i", 0.4316, 0.6363, 0.5315], ["H", "2i", 0.4609, 0.1355, 0.2843], ["O", "2i", 0.3185, 0.5157, 0.753], ["O", "2i", 0.3603, 0.1791, 0.3105], ["N", "2i", 0.1337, 0.0889, 0.7326], ["N", "2i", 0.2574, 0.9823, 0.881], ["N", "2i", 0.4333, 0.9115, 0.8366], ["S", "2i", 0.1268, 0.851, 0.115]]}}, "measured": ["Measured at an unlisted temperature: a = 4.739 Å, b = 11.324 Å, c = 14.078 Å, α = 78.39°, β = 89.55° and γ = 89.36° (Acta Crystallographica C, 2008; COD 2016787). The relaxed volume is 7.4% smaller. In the measured cell, the relaxed fractional coordinates put the farthest atom 0.67 Å from its measured place. One C atom's 2 nearest C in the measured crystal lie at a mean of 1.37 Å, and in the relaxed one the same atoms lie at a mean of 1.39 Å. Either the calculation or the measurement may be at fault, since published coordinates are often much less sure than the cell."], "notes_on_the_results": {"notes": ["The crystal's relaxation moved far from the starting structure.", "Its volume ends 7% smaller than in the measured structure from which it began. The calculation leaves out thermal and zero-point expansion.", "The strongest bonds, judged by their lengths, form separate C₁₅H₁₅O₂N₃S groups, and the shortest contact between those is H–H at 2.21 Å. Between atoms other than H it is C–O at 3.21 Å.", "Started from a learned potential's guess instead, DFT ends with 66 of the 72 atoms over 0.15 Å from the places that are given, by up to 1.55 Å for H, in a cell that is strained by up to 20%. That is 15 meV lower for all 72 atoms together, though on another k-mesh.", "No moments survive from a start with parallel spins.", "The band gap is direct, at the zone-boundary point k = (0.5, 0.5, 0.5). The conduction bands are as low at the zone-boundary point k = (0.5, −0.5, 0), to within 0.01 eV. Here k is in the reciprocal axes of the conventional cell."]}, "run_times": {"relaxation_and_ground_state": ["The learned potential PET-MAD, first guess at the structure, which DFT may not use (72 atoms): 56 s on 4 vCPUs (AMD EPYC).", "r²SCAN+rVV10 single point, 2 runs (72 atoms, 16 k-points, spin-polarised): 35 to 42 s each on 16 vCPUs (Intel Xeon).", "r²SCAN+rVV10 relaxation, 7 runs (72 atoms): from 7 s (16 k-points, 2 steps) to 73 s (16 k-points, 18 steps) on 16 vCPUs, summing to 4.1 min.", "r²SCAN+rVV10 single point with band energies, 2 runs (72 atoms, 16 k-points): 17 s (bands at 30 k-points) and 26 s (bands at 80 k-points) on 16 vCPUs.", "Together these used 1.7 vCPU-hours."]}}